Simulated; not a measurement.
{"formula": "SiPI", "space_group": "Pca2_1", "property": "band gap", "method": {"name": "HSE06, without phonons or spin–orbit coupling, but for the values that name the coupling", "program": "dft", "known_error": "In our tests on 150 semiconductors to which it gave 1 to 4 eV, HSE06 missed the measured gap by 0.3 eV on average, and was up to about 1 eV too narrow in ionic ones."}, "notes": ["HSE06's band edges were sought on its k-mesh, at points where the ground state's bands lie at or near their edges, and where its own levels pointed to a narrower gap. So a place that symmetry doesn't fix is usually taken from those bands, and is only rough.", "The change that spin–orbit coupling makes to the gap is from HSE06 made self-consistent with it.", "In our tests on 16 gaps under 4 eV, HSE06 with the coupling was 0.2 eV narrower than measured on average, and it can be 1 eV narrower in an ionic crystal.", "Coordinates of k are in the reciprocal axes of the conventional cell."], "structure": {"cell": {"a": 6.322, "b": 9.075, "c": 5.955}, "sites": [["Si", "4a", 0.0954, 0.0999, 0], ["P", "4a", 0.0668, 0.1049, 0.3801], ["I", "4a", 0.0233, 0.652, 0.3877]], "relaxed_in": "r²SCAN+rVV10", "starting_structure": "a calculated one from the Alexandria database"}, "values": {"band_gap_eV": 2.88, "gap_type": "indirect", "valence_top_at": "Γ", "conduction_bottom_at": "near k = (0.43, 0.06, 0.37)", "least_direct_gap_eV": 3.14, "least_direct_gap_at": "Γ", "band_gap_with_spin_orbit_eV": 2.64, "least_direct_gap_with_spin_orbit_eV": 2.91}, "ground_state": {"method": "r²SCAN+rVV10", "program": "dft", "energy_above_hull_meV_per_atom": 22, "band_gap_eV": 2.35, "band_gap_with_spin_orbit_eV": 2.12, "magnetic_order": "none"}, "run_times": {"this_property": ["HSE06 single point with band energies, 2 runs (12 atoms): 23 s (18 k-points, bands at 3 k-points) and 41 s (36 k-points, bands at 11 k-points) on 16 vCPUs (Intel Xeon).", "HSE06+SOC single point with band energies (12 atoms, 18 k-points, bands at 3 k-points): 4.1 min on 16 vCPUs (Intel Xeon).", "Together these used 82 vCPU-minutes."]}}